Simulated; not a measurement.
{"formula": "VZn13", "space_group": "C2/m", "property": "electric field gradients and quadrupole couplings", "method": {"name": "r²SCAN", "program": "dft", "known_error": "In our tests on 74 crystals, none a known magnet or with a U, 83 quadrupole couplings lay typically 10% from the measured ones, but small ones can be far off, and in four salts with nearly degenerate d orbitals Fe's Mössbauer splittings were mostly 1.6 to 3 times too large."}, "notes": ["The gradients are for atoms at rest. Vzz is the tensor's principal value of largest size. A coupling is the size of eQVzz/h, for the isotope's tabulated quadrupole moment Q (Stone, IAEA, INDC(NDS)-0833, 2021). A site's number counts its element's sites in the structure's order.", "The gradients are those of the magnetic state, whose order, uneven filling of the orbitals or slight distortion can give a site a gradient or an asymmetry that the structure's symmetry forbids. Where it makes a site's atoms differ, the largest is given. An NQR line leaves out the hyperfine field of that order, which would split it."], "caution": "The crystal's structure or ground state is in some doubt; see the notes after the results.", "structure": {"cell": {"a": 10.489, "b": 7.715, "c": 5.197, "beta": 100.79}, "sites": [["V", "2a", 0, 0, 0], ["Zn", "2c", 0, 0, 0.5], ["Zn", "4i", 0.232, 0, 0.8818], ["Zn", "4i", 0.3809, 0, 0.5417], ["Zn", "8j", 0.0754, 0.287, 0.8072], ["Zn", "8j", 0.1739, 0.1872, 0.3026]], "relaxed_in": "r²SCAN", "starting_structure": "a calculated one from the Open Quantum Materials Database"}, "values": {"sites": {"V": {"Vzz_1e21_V_per_m2": -2.66, "asymmetry": 0.32, "Vzz_axis": "towards a neighbouring Zn", "isotope": "51V", "quadrupole_coupling_size_MHz": 3.35, "highest_NQR_line_MHz": 0.71}, "Zn1": {"Vzz_1e21_V_per_m2": -9.38, "asymmetry": 0.02, "isotope": "67Zn", "quadrupole_coupling_size_MHz": 27.7, "highest_NQR_line_MHz": 8.3}, "Zn2": {"Vzz_1e21_V_per_m2": -5.53, "asymmetry": 0.06, "isotope": "67Zn", "quadrupole_coupling_size_MHz": 16.3, "highest_NQR_line_MHz": 4.89}, "Zn3": {"Vzz_1e21_V_per_m2": 3.84, "asymmetry": 0.3, "isotope": "67Zn", "quadrupole_coupling_size_MHz": 11.3, "highest_NQR_line_MHz": 3.34}, "Zn4": {"Vzz_1e21_V_per_m2": -5.89, "asymmetry": 0.31, "isotope": "67Zn", "quadrupole_coupling_size_MHz": 17.4, "highest_NQR_line_MHz": 5.12}, "Zn5": {"Vzz_1e21_V_per_m2": -5.91, "asymmetry": 0.53, "isotope": "67Zn", "quadrupole_coupling_size_MHz": 17.4, "highest_NQR_line_MHz": 4.98}}}, "ground_state": {"method": "r²SCAN", "program": "dft", "energy_above_hull_meV_per_atom": 23, "magnetic_order": "antiferromagnetic"}, "notes_on_the_results": {"notes": ["By Löwdin's projections, V's d orbitals hold 4.59 electrons, and dxy + dx²−y² − (dxz + dyz)/2 − dz² is −0.15, with z along the axis of Vzz. These counts move charge from anions to cations, so they compare only between sites with like neighbours, and to about 0.03 electron. A positive imbalance makes Vzz more positive, but uneven p orbitals, which aren't counted, often outweigh it.", "At Zn1, Zn2, Zn3, Zn4 and Zn5, a coarser mesh of k-points may change the gradient by up to a quarter, or by 0.04 × 10²¹ V/m² where it is small.", "The remaining notes are on the crystal's structure and ground state.", "Only some starts reach its moments, and DFT often gives such a metal moments that the real one lacks, so this one's may not be real."]}, "run_times": {"this_property": ["r²SCAN single point with electric field gradients, 2 runs (28 atoms, spin-polarised): 75 s (128 k-points) and 1.9 min (256 k-points) on 16 vCPUs (AMD EPYC).", "r²SCAN single point (28 atoms, 240 k-points, spin-polarised): 2.1 min on 16 vCPUs (AMD EPYC).", "Together these used 85 vCPU-minutes."]}}